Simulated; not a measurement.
{"formula": "PbS", "space_group": "Pnma", "property": "surface energy and band edges", "of": {"face": "(0 1 1)", "termination": "S, with Pb at 0.17 Å beneath it as cut"}, "method": {"name": "r²SCAN+rVV10 on a slab, with HSE06 for the band edges that are marked so", "program": "dft", "known_error": "In our tests on ten faces, ionisation energies were on average 0.4 eV off in HSE06 and 0.8 in r²SCAN, and up to 1.1 and 1.7 too low (MgO), and seven faces' affinities 0.3 and 0.4 eV off on average, and up to 0.9 and 1.2; the surface energy is untested."}, "notes": ["The band edges are the crystal's own, and leave out the face's states in the gap.", "Layers, chains or molecules can stay where the learned potential left them, with forces under the limit, so the outer atoms' moves are unsure.", "The cut breaks 5.7 Pb–S (2.82 Å) bonds per nm², besides 5.7 Pb–S (3.17 Å) contacts, for the two new faces together.", "The slab is bare and stoichiometric. A learned potential (PET-OMat) chose its cut and starting positions, from which r²SCAN+rVV10 relaxed it, with its middle held. A reconstruction may have been missed.", "The remaining notes are on the crystal's structure and ground state.", "Without spin–orbit coupling, the gap in r²SCAN+rVV10 of a compound of Pb, Bi or Po can be far wider than the real one, as it is in PbTe and Bi₂Te₃.", "With spin–orbit coupling a gap in r²SCAN+rVV10 is usually too narrow, so it needn't be nearer the real one than the gap without."], "caution": "Some of these results are doubtful; see the notes after them.", "structure": {"cell": {"a": 11.773, "b": 4.202, "c": 4.236}, "sites": [["Pb", "4c", 0.1254, 0.25, 0.137], ["S", "4c", 0.3566, 0.25, 0.0793]], "relaxed_in": "r²SCAN+rVV10", "starting_structure": "a calculated one from the Materials Project", "slab": {"atoms": 48, "thickness_A": 17.9, "surface_cell": {"a": 5.97, "b": 11.77, "gamma": 90.0}}}, "values": {"surface_energy_J_per_m2": 0.44, "ionisation_energy_eV": 4.93, "electron_affinity_eV": 3.5, "ionisation_energy_hse06_eV": 5.1, "electron_affinity_hse06_eV": 3.41, "gap_at_face_eV": 1.12, "filled_surface_states_above_valence_top_eV": 0.31, "tensile_surface_stress_averaged_over_directions_N_per_m": 0.1, "outer_atoms_move_out_from_slab_middle_A": {"S": -0.22}}, "measured": ["Measured on PbS (Fm-3m): electron affinity 4.6 eV (300 K).", "Measured on PbS (Fm-3m): ionisation energy 5 eV (photoemission threshold)."], "ground_state": {"method": "r²SCAN+rVV10", "program": "dft", "energy_above_hull_meV_per_atom": 14, "magnetic_order": "none"}, "notes_on_the_results": {"notes": ["The surface energy isn't converged with thickness: a thinner slab gives 0.28 J/m².", "The surface stress isn't converged with thickness: a thinner slab gives -0.2 N/m.", "The final run, on a finer mesh than the relaxation's, leaves forces of up to 0.09 eV/Å, so the moves are rough.", "The values leave out spin–orbit coupling, which takes the crystal's gap from 1.43 to 1.04 eV, and can move both band edges.", "Another cut of this face gives 0.45 J/m².", "The remaining notes are on the crystal's structure and ground state.", "Started from a learned potential's guess instead, DFT relaxes the crystal into another form, with space group Fm-3m and 26.22 Å³ per atom, which is 14 meV per atom lower.", "The crystal lies 14 meV per atom above another structure of this formula, a measured one (COD 9013402) in space group Fm-3m."]}, "run_times": {"this_property": ["The learned potential PET-OMat, first guess at the structure, which DFT may not use (8 atoms): 7 s on 4 vCPUs (AMD EPYC).", "The learned potential PET-OMat, screening and relaxations of candidate slabs, 3 runs (at most 128 atoms): from 18 s (1 face) to 2.4 min (13 faces) on 16 vCPUs (AMD EPYC), summing to 3.2 min.", "r²SCAN+rVV10 relaxation in a fixed cell (8 atoms, 16 k-points, cell with vacuum, 11 steps): 26 s on 4 vCPUs (AMD EPYC).", "r²SCAN+rVV10 relaxation in a fixed cell, 6 runs (cell with vacuum): from 15 s (16 atoms, 16 k-points, 7 steps) to 43 s (48 atoms, 6 k-points, 9 steps) on 16 vCPUs (AMD EPYC), summing to 3.5 min.", "r²SCAN+rVV10 single point, 6 runs: from 5 s (8 atoms, 75 k-points) to 19 s (16 atoms, 25 k-points, cell with vacuum) on 4 vCPUs (AMD EPYC), summing to 53 s.", "r²SCAN+rVV10 single point, 7 runs (cell with vacuum): from 9 s (24 atoms, 10 k-points) to 28 s (48 atoms, 8 k-points) on 16 vCPUs, summing to 2.0 min.", "r²SCAN+rVV10 single point with band energies, 3 runs (cell with vacuum): from 19 s (16 atoms, 25 k-points, bands at 39 k-points) to 41 s (48 atoms, 8 k-points, bands at 18 k-points) on 16 vCPUs (AMD EPYC), summing to 1.7 min.", "r²SCAN+rVV10 single point with band energies, 2 runs (8 atoms, bands at 1 k-point): 6 s (36 k-points) and 7 s (96 k-points) on 4 vCPUs (AMD EPYC).", "HSE06 single point with band energies (8 atoms, 96 k-points, bands at 9 k-points): 38 s on 16 vCPUs (Intel Xeon).", "HSE06 single point, 3 runs (cell with vacuum): from 21 s (8 atoms, 9 k-points) to 14 min (32 atoms, 6 k-points) on 16 vCPUs (AMD EPYC), summing to 25 min.", "Together these used 9.8 vCPU-hours.", "These runs were for 4 cuts of its faces together."]}}